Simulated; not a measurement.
{"property": "adsorption energy beyond DFT", "adsorbate": "HCl", "adsorbate_name": "hydrogen chloride", "adsorbate_formula": "HCl", "surface": "bare β-Ga₂O₃(010)", "series": ["Adsorption of the hydrides of Si, P, S and Cl on bare β-Ga₂O₃(010), changing the element", "Adsorption of the hydrogen halides on bare β-Ga₂O₃(010), changing the halogen", "Adsorption of chlorinating gases on bare β-Ga₂O₃(010), changing the gas", "Adsorption of HCl on bare oxides, changing the oxide", "Adsorption of HCl on β-Ga₂O₃(010), changing how the surface is ended"], "definition": "The energy of the slab with one adsorbate, less those of the relaxed clean slab and the free adsorbate, so that a negative one means binding. It has no zero-point, thermal or spin–orbit term.", "slab": "The slab was cut from the bulk crystal, with 6 planes, of which the lowest 2 are held. Its back is bare and relaxed. Its cell has 48 Ga and 72 O, and one adsorbate on one side, which is 0.73 per nm².", "structures": "A value beyond DFT is from single points on r²SCAN+rVV10's lattice and structures, and not at its own minimum. The structure with the adsorbate is the lowest found in which it stays whole, from poses that learned potentials proposed. Its Cl is near enough to the surface's Ga for a long or partial bond.", "methods": {"RPA": "Exact exchange and the RPA's correlation on PBEsol's orbitals, with PAW, cutoffs of 570 eV for the orbitals and 200 eV for the response, and the DFT code's own corrections for that cutoff and for the mesh. It takes the whole slab, without spin, in a cell 22 Å high, with the Γ point, and the free adsorbate in a box. rSE adds renormalised single excitations.", "the functionals": "Plane-wave PAW DFT, with a dipole correction and Gaussian smearing of 0.01 eV, extrapolated to none. r²SCAN+rVV10 relaxed the slabs at a cutoff of 570 eV with the Γ point. rev-vdW-DF2, RPBE-D3, HSE06-D3 and ωB97M-V are self-consistent single points on those structures, at 510 eV (570 for ωB97M-V). D3 is the dftd3 library's, with zero damping for RPBE and Becke–Johnson damping for HSE06. The free adsorbate is in a box, at Γ. The DFT code's cutoffs are the middle of a smooth edge, and its single points have its search for lower electronic states. The slab's runs have no spin, and that with the adsorbate was tested for a magnetic state."}, "known_errors": {"beyond DFT": "This sort of face and adsorbate is unchecked against measurements. Against 25 measured energies of small molecules on bare MgO, TiO₂ and ZnO, RPA+rSE erred by 0.15 eV (24%) on average, nearly all by binding too strongly, which met our marks; RPA erred by 0.09 eV (15%) on average, which met our marks; r²SCAN+rVV10 erred by 0.12 eV (20%) in the same cases. In 76 adsorptions on covalent faces, mostly weak ones (with a median of 0.4 eV), correcting a cluster to CCSD(T) moved RPA+rSE by 0.03 eV (6%) on average, and the RPA alone lay 0.09 eV (17%) from the result. In tests of convergence alone, a finer mesh or a higher response cutoff moved the RPA by 0.01 eV (1%) on average.", "the functionals": "Against 25 measured energies of small molecules on bare MgO, TiO₂ and ZnO, r²SCAN+rVV10 passed our check. It missed them by 0.12 eV on average (20% of their mean), always binding too strongly, and changes between like cases by 0.08 eV (23%). The other methods' errors in the energies were 9% in rev-vdW-DF2, 17% in RPBE-D3, 24% in HSE06-D3 and 19% in ωB97M-V. None of those adsorbates had Cl, so this case counts as unchecked. In 76 adsorptions of molecules on silicon and, less often, its oxide and nitride, mostly weak ones, the mean differences from our values corrected to CCSD(T) were 8% (0.05 eV) for r²SCAN+rVV10, 10% for rev-vdW-DF2, 12% for ωB97M-V, 15% for RPBE-D3 and 17% for HSE06-D3. In 70 random cases, two searches that were at least as thorough as this one differed by over 0.05 eV in five (by up to 1.2 eV, or about 50%), and in a sixth only one of them found a minimum with the molecule whole. So a lower structure is missed in a few per cent or more. In 25 cases, 1.3 to 2 times the area moved the energy by 0.02 eV on average (1%), and 0.19 at most. In 27 cases on nine crystalline faces, a slab half as thick again moved it by 0.01 eV on average (1%) and 0.08 at most, but on rutile TiO₂(110) the thickness moved it by up to 0.3 eV (12%)."}, "notes": ["The energies here count from a higher, metastable form.", "In r²SCAN+rVV10 the search also met a lower product of a reaction, so the whole adsorbate is at best metastable."], "adsorption_energy_eV": {"RPA+rSE": -0.34, "RPA": -0.22, "r²SCAN+rVV10": -0.39, "rev-vdW-DF2": -0.29, "RPBE-D3": -0.21, "HSE06-D3": -0.33, "ωB97M-V": -0.35}, "agreement": "All the methods agree on the sign.", "parts_of_RPA+rSE_eV": {"without_correlation": 0.31, "RPA_correlation": -0.53, "single_excitations": -0.12}, "structure": {"about": "In Å, from the slab's nearest atom, with z along the outward normal.", "cell_ang": [[11.595, 0.0, 0.0], [-2.913, 11.854, 0.0], [0.0, 0.0, 25.0]], "adsorbate": ["Cl -1.37 -0.05 2.35", "H -0.89 1.01 2.89"], "nearest_atoms_of_the_slab": ["Ga 0.00 0.00 0.00", "O 0.12 1.88 0.28", "O 0.12 -1.76 0.30", "O -2.82 -1.87 0.34", "Ga -1.43 2.69 -0.05", "O -3.05 2.24 0.35", "O -1.32 0.21 -1.35", "Ga -2.85 -0.82 -1.14", "Ga -2.80 -3.60 -0.07", "O 2.75 2.19 0.36"]}, "run_times": ["the RPA on PBEsol's orbitals, in the DFT code, 3 runs (2 to 122 atoms): 21 to 69 s each on one H200."]}